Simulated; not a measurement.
{"formula": "SnGeF6", "space_group": "Fm-3m", "property": "Bader charges", "method": {"name": "r²SCAN, with Bader's analysis of the density", "program": "our DFT code", "known_error": "In our tests on over 100 crystals, our DFT code's and VASP's mean charges of an element differed by 0.01 e in the median, and by about 0.3 e at most, in perchlorates, where our DFT code's match a calculation with all the electrons."}, "notes": ["A Bader charge is not an oxidation state: in a salt it's usually smaller, and in an alloy it also counts how the atoms share the space.", "Our own script averages the atoms' charges, and gives any maximum of the density on a bond between two like atoms of a non-metal or metalloid to those atoms.", "The values leave out spin–orbit coupling.", "The remaining notes are on the crystal's structure and ground state.", "The gap of a halide in r²SCAN is typically 25 to 35% too narrow, by our tests."], "values": {"mean_charges_e": {"Sn": 1.79, "Ge": 2.81, "F": -0.77}, "mean_basin_volumes_Å3": {"Sn": 20.4, "Ge": 5.5, "F": 16.3}}, "structure": {"cell": {"a": 8.378}, "sites": [["Sn", "4a", 0, 0, 0], ["Ge", "4b", 0.5, 0.5, 0.5], ["F", "24e", 0.2845, 0, 0]], "relaxed_in": "r²SCAN", "starting_structure": "a calculated one, made by putting other elements into a structure from the Materials Project or the Crystallography Open Database and relaxing it with the learned potential PET-OMat"}, "ground_state": {"method": "r²SCAN", "program": "our DFT code", "energy_above_hull_meV_per_atom": 51, "magnetic_order": "none"}, "notes_on_the_results": {"notes": ["The basins leave out 16% of the cell, where the density is under 0.001 electrons per bohr³.", "The remaining notes are on the crystal's structure and ground state.", "The crystal lies 51 meV per atom above another structure of this formula, one from Alexandria in space group C2/c."]}, "run_times": {"this_property": ["Our DFT code, r²SCAN single point with Bader charges (8 atoms, 7×7×7 k-mesh): 6 s on 4 vCPUs (AMD EPYC)."]}}